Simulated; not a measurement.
{"formula": "C24H14F12N4O8Rh2", "space_group": "P-1", "property": "band gap", "method": {"name": "HSE06, without phonons or spin–orbit coupling, but for the values that name the coupling", "program": "dft", "known_error": "In our tests on 13 compounds of Ru, Rh or Os without moments, to which it gave under 2.3 eV, HSE06's gap was always wider than the measured one, by 0.35 eV on average."}, "notes": ["Coordinates of k are in the reciprocal axes of the conventional cell."], "structure": {"cell": {"a": 8.46, "b": 9.217, "c": 11.71, "alpha": 66.77, "beta": 87.77, "gamma": 62.06}, "sites": [["Rh", "2i", 0.0128, 0.0126, 0.0978], ["C", "2i", 0.0414, 0.6808, 0.1241], ["C", "2i", 0.0731, 0.4876, 0.2026], ["C", "2i", 0.1057, 0.0465, 0.3507], ["C", "2i", 0.2077, 0.1926, 0.6136], ["C", "2i", 0.3244, 0.0341, 0.469], ["C", "2i", 0.3195, 0.5741, 0.4481], ["C", "2i", 0.3471, 0.8587, 0.0138], ["C", "2i", 0.3622, 0.5629, 0.566], ["C", "2i", 0.3593, 0.0931, 0.5588], ["C", "2i", 0.4572, 0.5115, 0.3822], ["C", "2i", 0.4437, 0.2388, 0.9744], ["C", "2i", 0.4692, 0.941, 0.4135], ["O", "2i", 0.021, 0.735, 0.0067], ["O", "2i", 0.0447, 0.7601, 0.1892], ["O", "2i", 0.2627, 0.8779, 0.9185], ["O", "2i", 0.2872, 0.9008, 0.1023], ["N", "2i", 0.0427, 0.0361, 0.2691], ["N", "2i", 0.1545, 0.0748, 0.4398], ["H", "2i", 0.1381, 0.1159, 0.6572], ["H", "2i", 0.1793, 0.6329, 0.4068], ["H", "2i", 0.1064, 0.3222, 0.5395], ["H", "2i", 0.2574, 0.2189, 0.6834], ["H", "2i", 0.2547, 0.6126, 0.617], ["H", "2i", 0.4238, 0.5204, 0.2905], ["H", "2i", 0.4388, 0.8958, 0.3487], ["F", "2i", 0.0143, 0.5179, 0.6992], ["F", "2i", -0.0185, 0.5721, 0.8648], ["F", "2i", 0.2521, 0.3741, 0.249], ["F", "2i", 0.3658, 0.1998, 0.901], ["F", "2i", 0.3788, 0.4187, 0.9205], ["F", "2i", 0.3937, 0.1932, 0.0864]], "relaxed_in": "r²SCAN+rVV10", "starting_structure": "a measured one from the Crystallography Open Database"}, "values": {"band_gap_eV": 1.46, "gap_type": "direct", "valence_top_at": "zone-boundary point k = (0.5, 0.5, 0)", "conduction_bottom_at": "zone-boundary point k = (0.5, 0.5, 0)", "least_direct_gap_eV": 1.46, "band_gap_with_spin_orbit_eV": 1.37}, "ground_state": {"method": "r²SCAN+rVV10", "program": "dft", "energy_above_hull_meV_per_atom": 278, "band_gap_eV": 0.64, "magnetic_order": "none"}, "notes_on_the_results": {"notes": ["The gap with spin–orbit coupling is HSE06's, less the 0.09 eV that the coupling takes from the gap in r²SCAN on this structure."]}, "run_times": {"this_property": ["HSE06 single point with band energies (64 atoms, 12 k-points, bands at 8 k-points): 38 s on 32 vCPUs (AMD EPYC).", "r²SCAN single point, 2 runs (64 atoms): 16 s (18 k-points) and 31 s (60 k-points) on 16 vCPUs (AMD EPYC).", "r²SCAN single point with band energies, 2 runs (64 atoms, 48 k-points): 43 s (bands at 55 k-points) and 62 s (bands at 131 k-points) on 16 vCPUs (AMD EPYC).", "r²SCAN+SOC single point with band energies (64 atoms, 24 k-points, with a search for the band edges over many further k-points): 54 s on 16 vCPUs (AMD EPYC).", "Together these used 75 vCPU-minutes.", "Of these, the runs added for a study of the band edges with spin–orbit coupling (methods run: r²SCAN, r²SCAN+SOC) used 55 vCPU-minutes.", "A calculation may also rest on runs that weren't added for it."]}}